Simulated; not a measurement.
{"formula": "LiInSnCl4", "space_group": "P2_1/m", "property": "Bader charges", "method": {"name": "r²SCAN+rVV10, with Bader's analysis of the density", "program": "our DFT code", "known_error": "In our tests on over 100 crystals, our DFT code's and VASP's mean charges of an element differed by 0.01 e in the median, and by about 0.3 e at most, in perchlorates, where our DFT code's match a calculation with all the electrons."}, "notes": ["Sites are numbered by element in the order of the structure's list, and are given only where an element's atoms differ by 0.05 e or more.", "A Bader charge is not an oxidation state: in a salt it's usually smaller, and in an alloy it also counts how the atoms share the space.", "Our own script averages the atoms' charges, and gives any maximum of the density on a bond between two like atoms of a non-metal or metalloid to those atoms.", "The values leave out spin–orbit coupling.", "The remaining notes are on the crystal's structure and ground state.", "The gap of a halide in r²SCAN+rVV10 is typically 25 to 35% too narrow, by our tests."], "caution": "The crystal's structure or ground state is in some doubt; see the notes after the results.", "values": {"mean_charges_e": {"Li": 0.9, "In": 0.81, "Sn": 1.28, "Cl": -0.75}, "charges_of_unlike_sites_e": {"Cl1": -0.74, "Cl2": -0.8, "Cl3": -0.72}, "mean_basin_volumes_Å3": {"Li": 3.5, "In": 30.7, "Sn": 25.9, "Cl": 33.0}}, "structure": {"cell": {"a": 7.499, "b": 6.793, "c": 7.909, "beta": 106.57}, "sites": [["Li", "2e", 0.2279, 0.25, 0.1946], ["In", "2e", 0.784, 0.25, 0.5149], ["Sn", "2e", 0.7281, 0.25, 0.0318], ["Cl", "2e", 0.0169, 0.25, 0.9042], ["Cl", "2e", 0.1278, 0.25, 0.4407], ["Cl", "4f", 0.4367, 0.5054, 0.2028]], "relaxed_in": "r²SCAN+rVV10", "starting_structure": "a calculated one from the Alexandria database"}, "ground_state": {"method": "r²SCAN+rVV10", "program": "our DFT code", "energy_above_hull_meV_per_atom": 86, "magnetic_order": "none"}, "notes_on_the_results": {"notes": ["The remaining notes are on the crystal's structure and ground state.", "The crystal's relaxation moved far from the starting structure."]}, "run_times": {"this_property": ["Our DFT code, r²SCAN+rVV10 single point with Bader charges (14 atoms, 96 k-points): 13 s on 16 vCPUs (Intel Xeon)."]}}